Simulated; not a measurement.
{"film": "hydrogenated amorphous silicon carbonitride (SiCN:H) with 39% H", "gas": "CH₄", "method": "Plane-wave PAW DFT in VASP 6.6.1, at Γ, in fixed periodic cells with one neutral molecule or atom of the gas. The learned potential PET-MAD-S 1.6, with D3, proposed the sites and paths, and chose the optimiser's steps. Any structure here was then relaxed on r²SCAN+rVV10's own forces, with a cutoff of 400 eV and VASP's standard PAW datasets for most non-metals. Those settings also gave the vibrations, and leave multiple bonds such as N₂'s about 1% too long. Energies are single points at those structures, with more accurate datasets and a cutoff of 600 eV, in r²SCAN+rVV10, rev-vdW-DF2, PBE0-D3(BJ) and r²SCAN. The last lacks long-range dispersion, and any of them may prefer another site or path than the first's. Spin is assumed to be absent. Energies have no zero-point or thermal term, unless they say so.", "cells": "The film is modelled by 5 periodic cells, with no surface, which were chosen from 12 for a low energy and a wide gap. Each was built from chosen groups, with no dangling bond, by Wooten, Winer and Weaire's bond switching on our own rough springs, at a chosen 1.9 g/cm³, so its chemistry is assumed, and a deposited film has more defects. The learned potential PET-MAD-S 1.6 then relaxed each, with or without a brief anneal, and kept whichever of 50 or more local disturbances lowered it, and r²SCAN+rVV10 relaxed it to zero stress. This case tried 5 of them, with their atoms relaxed again in VASP.", "check_against_measurements": "This case has no verdict of its own. r²SCAN+rVV10's medians, with zero-point energy, were compared with measurements by marks that were set beforehand. Plain, melt-quenched amorphous SiO₂ passes, against silica glass. For He, Ne, H₂, O₂, Ar and N₂ the barriers to diffusion are off by 0.11 eV (14%) on average, and the permeabilities, at 200 to 1,000 °C, by a factor of 5. With Kr too, the permeabilities' activation energies are off by 0.16 eV (19%). Ar's barriers are too high, and O₂'s and N₂'s too low. SiO₂ of ordinary density that was built by bond switching is too open: its permeabilities are about 30 times too high, and their activation energies just miss their mark of 25%. A looser set of four barriers to diffusion, whose real films may differ from these cells, is off by 44%, and misses its mark of 35%. He's in amorphous ZrSiO₄ is within 1%, and water's is too low by under 10% in SiO₂ and by about a quarter in porous SiCOH, but H₂'s in hydrogenated carbon is six times too high. Against membranes that probably have pores or defects, with no mark, the activation energies of He and H₂ in SiC:H are six to eight times too high, and in the most methylated SiCOH, He's is about 20% too high and CO₂'s a third of the measured one. So a deposited film may pass a gas far more easily than these cells do.", "known_errors": "These are of the barrier to permeation in r²SCAN+rVV10, with percentages of the values' mean size. A case's cells scatter by 0.42 eV (37%) on average, as a standard deviation, so a median of five is itself rough. In cells of 22 films, nearly all of light elements, eight k-points or single points in a second code (our DFT code) each moved it by under 0.01 eV (under 1%) on average. Relaxing at the final settings moved it by 0.02 eV (1%), mostly through one cell that fell by a fifth. In the learned potential, eight copies of the cell with one molecule lowered it by 0.04 eV (3%) on average, and by up to 0.12 eV, in the 20 that converged. A harder search from another seed gave the same value, to 0.03 eV, in 24 of 28 cells, a lower one in two, a higher one in one, and no path in one. ", "film_alone": {"atoms_in_a_cell": {"Si": 36, "N": 22, "C": 28, "H": 54}, "density_g_per_cm3": 1.9, "median_gap_at_Γ_eV": {"r²SCAN+rVV10": 3.89, "rev-vdW-DF2": 3.31, "PBE0-D3(BJ)": 5.46, "r²SCAN": 3.99}}, "definitions": "A cell's path is the lowest that was found on which the gas can go on without end, in any one direction, through the periodic film. A window is a narrow place between two voids, and a top is a maximum of the energy along a path. The barrier to permeation is the highest top's energy minus the free gas's, and is negative where the whole path lies below that. The barrier to diffusion is that top's energy minus the cell's lowest site's, for a gas that has come to equilibrium among the sites. The gas has to stay whole, with no new covalent bond, though it may bind to a metal's ion, and H₂O, NH₃, HF and H₂ to any cation. Nothing here includes pinholes, cracks, grain boundaries, pores wider than a cell or transport after a reaction, any of which can carry far more in a real film. The potential searched the windows, dropping any hop in which the gas reacts, and it alone shows that a path joins up. DFT converged those of its tops that could be the highest, and their rivals, and then relaxed to both sides of the highest. A ring is a loop of the film's bonds at that top. The gas is followed in straight lines from the top to the minima on both sides, and may cross the smallest ring well before or after the top, which counts only if that ring is still whole. A larger ring is also named if one was found around the gas at the top. A top's lowest vibration is taken for the one along the path, and is left out. The gas's vibrations are harmonic, with the film held. One whose force constant is negative or under 0.05 eV/Å² is listed as soft, and is raised to that wherever it's used. The film's strain energy is that of its atoms as they stand, with the gas taken away, minus the relaxed film's. Two of the film's atoms count as bonded up to 0.33 Å beyond their covalent radii's sum, but not a metal to a metal, Si or Ge, nor two cations that only share an edge. A bond is listed as broken or made only if their distance also changes by more than 0.5 Å.", "cells_with_a_value": 5, "doubts": ["Some of these results are doubtful; see the notes after them."], "median_barrier_to_permeation_eV": {"r²SCAN+rVV10": 0.69, "rev-vdW-DF2": 0.82, "PBE0-D3(BJ)": 0.59, "r²SCAN": 0.96}, "methods_with_dispersion_agree_on_that": {"on_the_sign": true, "spread_eV": 0.23, "as_a_percent_of_r²SCAN+rVV10's": 33}, "median_barrier_to_diffusion_eV": {"r²SCAN+rVV10": 0.89, "rev-vdW-DF2": 0.99, "PBE0-D3(BJ)": 0.81, "r²SCAN": 0.91}, "r²SCAN+rVV10's_medians_with_the_gas's_zero-point_energy_eV": {"permeation": 0.81, "diffusion": 0.96}, "rough_permeability": {"about": "By transition-state theory at each cell's highest top alone: (kT/h) × (q_top/q_gas) × exp(−E/kT) × L²/(3V) ÷ RT. E is the barrier to permeation with no zero-point energy, L the path's repeat and V the cell's volume. q_top is the partition function of the gas's vibrations there, less the lowest, and q_gas the free ideal gas's in a unit volume, both from the bottoms of their wells. Every method takes r²SCAN+rVV10's vibrations. For a dilute gas, the flux through a film is this times the difference in pressure, divided by the thickness. It leaves out other paths and tops, tunnelling, the film's own motion and any change in the film on heating. It's therefore uncertain by a power of ten at best, and by many where the barrier is high, the film is cold or the cells differ.", "median_log10_of_mol_per_m_s_Pa": {"25 °C": {"r²SCAN+rVV10": -28.7, "rev-vdW-DF2": -30.8, "PBE0-D3(BJ)": -26.9, "r²SCAN": -33.3}, "200 °C": {"r²SCAN+rVV10": -23.7, "rev-vdW-DF2": -25.1, "PBE0-D3(BJ)": -22.6, "r²SCAN": -26.6}, "400 °C": {"r²SCAN+rVV10": -21.2, "rev-vdW-DF2": -22.1, "PBE0-D3(BJ)": -20.4, "r²SCAN": -23.2}}, "r²SCAN+rVV10's_in_each_cell": {"25 °C": [-19.0, -29.9, -27.9, -28.7, -48.1], "200 °C": [-17.2, -24.4, -23.2, -23.7, -36.0], "400 °C": [-16.2, -21.5, -20.8, -21.2, -29.9]}}, "by_cell": {"cell 1": {"search": "The potential tried 71 windows and relaxed 16 hops among 48 sites, in 15,468 force calls. The path repeats after 11.6 Å. DFT was run at 1 of its 3 tops, and at 1 of rival paths. It found a dip beside the highest, and so searched on beyond that.", "highest_top": {"energy_above_the_free_gas_eV": {"r²SCAN+rVV10": 0.21, "rev-vdW-DF2": 0.25, "PBE0-D3(BJ)": 0.19, "r²SCAN": 0.46}, "r²SCAN+rVV10": {"zero-point_energy_above_the_free_gas's_eV": 0.06, "gas's_wavenumbers_per_cm": [110, 170, 190, 240, 330, 1300, 1310, 1330, 1530, 1550, 3020, 3130, 3150, 3180], "gas's_bonds_Å": [1.086, 1.09, 1.09, 1.092], "nearest_contacts_Å": "H···H 1.95, H···H 2.14, H···H 2.28, H···H 2.35, H···H 2.41, H···H 2.52", "gas's_Bader_charge": -0.01, "from_its_centre_to_the_untouched_film's_nearest_atom_Å": 2.11, "film's_largest_move_Å": "H 1.18", "film's_strain_energy_eV": 0.26, "film's_bonds_changed": "none", "gas's_atoms_from_its_centre_Å": "C 0.00 0.00 0.00; H 0.54 0.09 0.95; H -0.26 0.99 -0.36; H -0.90 -0.60 0.14; H 0.64 -0.48 -0.74", "film's_atoms_within_4_Å_of_that_centre": "H -2.09 1.61 -0.08; H 2.21 -1.54 0.26; H 0.87 -2.29 1.16; H -1.57 -0.20 -2.43; H 2.32 1.61 0.80; H 1.27 2.67 -0.15; H 2.44 1.62 -0.96; C 1.85 -2.46 0.72; C 2.28 2.25 -0.08; H -1.76 -2.58 -1.20; C -2.62 1.88 -1.00; H -3.10 -1.07 1.28; Si -2.92 0.34 -2.10; H -0.32 2.00 -3.04; H 0.25 -3.33 -1.92; N -3.15 -2.05 1.01"}}, "barrier_to_diffusion_eV": {"r²SCAN+rVV10": 0.53, "rev-vdW-DF2": 0.58, "PBE0-D3(BJ)": 0.53, "r²SCAN": 0.55}, "the_step_across_that_top_in_r²SCAN+rVV10": {"gas's_move_Å": 2.6, "film's_largest_move_Å": 1.2, "smallest_ring_found_that_the_gas_passes_through": "our search found none, but can miss a large one", "top_above_the_minima_on_its_two_sides,_at_the_relaxations'_settings_eV": [0.45, 0.01]}}, "cell 2": {"search": "The potential tried 71 windows and relaxed 19 hops among 31 sites, in 21,092 force calls. The path repeats after 11.3 Å. DFT was run at 1 of its 4 tops, and at 3 of rival paths.", "highest_top": {"energy_above_the_free_gas_eV": {"r²SCAN+rVV10": 0.78, "rev-vdW-DF2": 0.9, "PBE0-D3(BJ)": 0.7, "r²SCAN": 1.03}, "r²SCAN+rVV10": {"it_is": "a converged saddle", "zero-point_energy_above_the_free_gas's_eV": 0.11, "gas's_wavenumbers_per_cm": [210, 230, 280, 360, 420, 1310, 1340, 1350, 1550, 1560, 3040, 3150, 3170, 3250], "gas's_bonds_Å": [1.079, 1.087, 1.088, 1.09], "nearest_contacts_Å": "H···H 1.75, H···H 1.93, H···H 2.05, H···H 2.17, H···H 2.19, H···H 2.26", "gas's_Bader_charge": -0.01, "from_its_centre_to_the_untouched_film's_nearest_atom_Å": 1.67, "film's_largest_move_Å": "H 1.29", "film's_strain_energy_eV": 0.48, "film's_bonds_changed": "none", "gas's_atoms_from_its_centre_Å": "C 0.00 0.00 0.00; H -0.20 -0.54 -0.92; H -0.50 0.96 -0.03; H 1.08 0.14 0.11; H -0.37 -0.56 0.84", "film's_atoms_within_4_Å_of_that_centre": "H 0.93 1.86 -1.18; H 0.48 -1.36 2.14; H -1.89 -1.72 0.57; H -0.01 1.82 1.90; H 0.64 0.71 -2.51; H -0.62 -2.64 -0.19; H 1.34 0.78 2.34; C 0.60 1.77 -2.21; H 1.60 2.21 1.33; C 1.05 1.82 2.19; C -1.71 -2.57 -0.11; H -2.10 1.68 -1.68; H -1.41 -1.44 -2.60; C -0.03 -1.79 3.00; H -1.07 -1.45 3.00; Si -2.44 -2.07 -1.72; Si -1.13 2.37 -2.58; H 1.82 -3.25 0.45; H 0.22 3.80 0.40; H -3.44 -1.01 -1.39; H 1.31 2.28 -2.86; H 2.65 -1.23 2.58"}}, "barrier_to_diffusion_eV": {"r²SCAN+rVV10": 1.08, "rev-vdW-DF2": 1.18, "PBE0-D3(BJ)": 1.0, "r²SCAN": 1.08}, "the_step_across_that_top_in_r²SCAN+rVV10": {"gas's_move_Å": 5.2, "film's_largest_move_Å": 0.3, "smallest_ring_found_that_the_gas_passes_through": "Si₁₃C₁₀N₃", "top_above_the_minima_on_its_two_sides,_at_the_relaxations'_settings_eV": [1.06, 1.01]}}, "cell 3": {"search": "The potential tried 71 windows and relaxed 34 hops among 31 sites, in 27,733 force calls. The path repeats after 11.1 Å. DFT was run at 2 of its 7 tops, and at 1 of rival paths.", "highest_top": {"energy_above_the_free_gas_eV": {"r²SCAN+rVV10": 0.66, "rev-vdW-DF2": 0.76, "PBE0-D3(BJ)": 0.52, "r²SCAN": 0.93}, "r²SCAN+rVV10": {"it_is": "a converged saddle", "zero-point_energy_above_the_free_gas's_eV": 0.11, "gas's_wavenumbers_per_cm": [220, 250, 300, 400, 490, 1320, 1330, 1340, 1540, 1550, 3020, 3150, 3190, 3200], "gas's_bonds_Å": [1.085, 1.085, 1.085, 1.092], "nearest_contacts_Å": "H···H 1.91, H···H 2.00, H···H 2.01, H···H 2.14, H···H 2.22, H···H 2.25", "gas's_Bader_charge": -0.01, "from_its_centre_to_the_untouched_film's_nearest_atom_Å": 1.97, "film's_largest_move_Å": "H 0.47", "film's_strain_energy_eV": 0.27, "film's_bonds_changed": "none", "gas's_atoms_from_its_centre_Å": "C 0.00 0.00 0.00; H 0.21 -0.50 0.94; H 0.87 -0.01 -0.65; H -0.26 1.03 0.19; H -0.82 -0.51 -0.50", "film's_atoms_within_4_Å_of_that_centre": "H -1.84 0.32 0.99; H -0.36 1.15 -1.96; H 2.22 -0.53 1.03; H -0.62 -2.57 0.64; H 2.67 -0.88 -0.63; C 2.72 -1.27 0.39; C -2.70 0.09 1.62; C 0.16 -2.91 1.33; H 0.10 -2.29 2.23; Si -1.41 2.17 -2.09; H -2.77 -1.00 1.71; N -1.48 3.05 -0.49; N 1.46 3.14 0.46; Si 1.86 -2.94 0.54; H -3.02 0.51 -1.78; H 0.17 1.87 3.06; H -2.28 -2.57 -1.34; H 2.45 1.59 -2.26; H -1.45 -0.53 -3.37; Si 0.10 3.77 -0.45; H 0.50 3.34 -1.79; H -0.80 -3.19 -2.11; N -2.89 1.33 -2.37"}}, "barrier_to_diffusion_eV": {"r²SCAN+rVV10": 0.87, "rev-vdW-DF2": 0.91, "PBE0-D3(BJ)": 0.77, "r²SCAN": 0.87}, "the_step_across_that_top_in_r²SCAN+rVV10": {"gas's_move_Å": 3.4, "film's_largest_move_Å": 1.7, "smallest_ring_found_that_the_gas_passes_through": "Si₁₃C₇N₆", "top_above_the_minima_on_its_two_sides,_at_the_relaxations'_settings_eV": [0.36, 0.4]}}, "cell 4": {"search": "The potential tried 73 windows and relaxed 46 hops among 35 sites, in 36,578 force calls. The path repeats after 11.6 Å. DFT was run at 1 of its 5 tops, and at 2 of rival paths.", "highest_top": {"energy_above_the_free_gas_eV": {"r²SCAN+rVV10": 0.69, "rev-vdW-DF2": 0.82, "PBE0-D3(BJ)": 0.59, "r²SCAN": 0.96}, "r²SCAN+rVV10": {"it_is": "a converged saddle", "zero-point_energy_above_the_free_gas's_eV": 0.12, "gas's_wavenumbers_per_cm": [230, 280, 340, 370, 540, 1300, 1340, 1350, 1550, 1560, 3020, 3130, 3150, 3280], "gas's_bonds_Å": [1.076, 1.089, 1.09, 1.091], "nearest_contacts_Å": "H···H 1.70, H···H 1.90, H···H 1.91, H···H 2.02, H···H 2.13, H···H 2.28", "gas's_Bader_charge": 0.0, "from_its_centre_to_the_untouched_film's_nearest_atom_Å": 1.97, "film's_largest_move_Å": "H 0.46", "film's_strain_energy_eV": 0.21, "film's_bonds_changed": "none", "gas's_atoms_from_its_centre_Å": "C 0.00 0.00 0.00; H 0.40 -0.91 0.45; H 0.13 -0.06 -1.08; H 0.52 0.87 0.39; H -1.04 0.12 0.25", "film's_atoms_within_4_Å_of_that_centre": "H 2.14 -0.08 0.02; H -0.76 -0.98 1.95; H -2.00 0.32 -1.13; H 1.49 0.02 1.94; H -2.11 -1.62 -0.34; H 1.19 2.27 -1.27; H 0.61 -2.63 -1.15; C -2.39 1.29 -1.43; N -1.51 -0.75 2.60; C 0.52 2.54 -2.10; Si -1.24 2.75 -1.52; C -3.07 -1.47 0.16; N -2.85 1.31 1.38; H 0.63 1.78 -2.88; Si -2.96 -0.42 1.75; C 1.94 -0.11 2.92; Si 3.53 -0.45 -0.10; H 0.51 -3.11 1.87; H -0.56 3.60 0.61; N 1.48 -2.80 1.93; C 0.99 -3.60 -0.80; H 1.35 0.52 3.59; H 3.07 0.68 -2.27; N -1.27 3.74 -0.10"}}, "barrier_to_diffusion_eV": {"r²SCAN+rVV10": 0.89, "rev-vdW-DF2": 0.99, "PBE0-D3(BJ)": 0.81, "r²SCAN": 0.91}, "the_step_across_that_top_in_r²SCAN+rVV10": {"gas's_move_Å": 5.7, "film's_largest_move_Å": 2.0, "smallest_ring_found_that_the_gas_passes_through": "Si₁₃C₇N₆", "top_above_the_minima_on_its_two_sides,_at_the_relaxations'_settings_eV": [0.89, 0.81]}}, "cell 5": {"search": "The potential tried 72 windows and relaxed 55 hops among 31 sites, in 40,287 force calls. The path repeats after 11.5 Å. DFT was run at 1 of its 4 tops, and at 2 of rival paths.", "highest_top": {"energy_above_the_free_gas_eV": {"r²SCAN+rVV10": 1.8, "rev-vdW-DF2": 1.88, "PBE0-D3(BJ)": 1.65, "r²SCAN": 2.08}, "r²SCAN+rVV10": {"it_is": "a converged saddle", "zero-point_energy_above_the_free_gas's_eV": 0.15, "gas's_wavenumbers_per_cm": [260, 340, 370, 470, 670, 1340, 1360, 1360, 1550, 1580, 3020, 3130, 3200, 3260], "gas's_bonds_Å": [1.076, 1.082, 1.089, 1.092], "nearest_contacts_Å": "H···H 1.85, H···H 1.90, H···H 1.92, H···H 2.01, H···H 2.03, H···H 2.06", "gas's_Bader_charge": -0.02, "from_its_centre_to_the_untouched_film's_nearest_atom_Å": 1.4, "film's_largest_move_Å": "H 1.24", "film's_strain_energy_eV": 0.94, "film's_bonds_changed": "none", "gas's_atoms_from_its_centre_Å": "C 0.00 0.00 0.00; H 0.85 0.06 0.68; H -0.16 0.96 -0.48; H -0.90 -0.28 0.55; H 0.19 -0.75 -0.75", "film's_atoms_within_4_Å_of_that_centre": "H -0.72 1.24 1.69; H 0.04 -1.71 1.42; H 1.33 0.09 -1.95; H 0.72 2.05 1.09; H -0.27 0.68 -2.47; H -1.90 -1.33 -1.18; C -0.19 2.19 1.68; C 0.43 -2.63 0.99; C 0.73 0.41 -2.80; N -1.37 -2.06 -1.64; H -0.19 2.69 -1.60; Si -0.29 -3.11 -0.71; H -2.34 0.97 2.43; H 2.79 -1.42 1.86; H 1.22 1.30 -3.19; Si -1.18 3.41 0.70; C -0.85 3.42 -1.12; H 3.06 -2.03 -0.82; H 0.04 -3.38 1.67; H 1.28 -0.89 3.45; H -3.19 1.95 0.54; Si 2.28 -2.72 1.33; H -3.35 0.89 -1.72; H -0.31 0.22 3.91; H -2.22 1.42 -2.98"}}, "barrier_to_diffusion_eV": {"r²SCAN+rVV10": 2.16, "rev-vdW-DF2": 2.26, "PBE0-D3(BJ)": 2.04, "r²SCAN": 2.19}, "the_step_across_that_top_in_r²SCAN+rVV10": {"gas's_move_Å": 7.5, "film's_largest_move_Å": 0.4, "smallest_ring_found_that_the_gas_passes_through": "Si₁₂C₅N₇", "top_above_the_minima_on_its_two_sides,_at_the_relaxations'_settings_eV": [2.18, 1.95]}}}, "notes_on_the_results": {"doubts": ["In cell 3, r²SCAN+rVV10 confirmed no saddle at 1 of the path's tops, and slid well aside and below the proposal there, so the value may be too low."]}, "run_times": ["r²SCAN+rVV10 relaxation and vibrations of the free gas, in VASP (5 atoms): 632 s on 16 vCPUs (Intel Xeon).", "single points in r²SCAN+rVV10, then rev-vdW-DF2, then r²SCAN, then PBE0-D3(BJ), in VASP, 16 runs (5 to 145 atoms): 166 to 1,311 s each on 16 vCPUs (AMD EPYC, Intel Xeon).", "r²SCAN+rVV10 relaxation of the film alone, in VASP, 8 runs (140 atoms): 214 to 406 s each on 16 vCPUs (AMD EPYC, Intel Xeon).", "the search for sites and paths with the learned potential PET-MAD-S 1.6, 5 runs (145 atoms): 3,482 to 9,230 s each on 16 vCPUs (AMD EPYC).", "r²SCAN+rVV10 relaxation of the gas at a site, in VASP, 17 runs (145 atoms): 127 to 662 s each on 16 vCPUs (AMD EPYC, Intel Xeon).", "r²SCAN+rVV10 search for the saddle at a top, in VASP, 16 runs (145 atoms): 288 to 3,509 s each on 16 vCPUs (AMD EPYC, Intel Xeon).", "r²SCAN+rVV10 relaxations from both sides of the highest top, in VASP, 5 runs (145 atoms): 874 to 1,665 s each on 16 vCPUs (AMD EPYC, Intel Xeon).", "single points in r²SCAN+rVV10, in VASP, 10 runs (140 atoms): 181 to 338 s each on 16 vCPUs (AMD EPYC, Intel Xeon).", "r²SCAN+rVV10 vibrations of the gas in the held film, in VASP, 10 runs (145 atoms): 1,008 to 1,781 s each on 16 vCPUs (AMD EPYC, Intel Xeon)."]}